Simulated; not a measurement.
{"material": "amorphous Zn₅₂In₃₃Si₁₅ oxide", "family": "amorphous oxide semiconductors", "design": {"base": "Zn", "second": "Si", "second_percent": 15, "third": "In", "third_percent": 33, "fourth": null, "fourth_percent": 0}, "nominal_atomic_percent": {"In": 14.25, "O": 56.8, "Si": 6.48, "Zn": 22.46}, "method": "One cell of this glass, which learned potentials quenched from the melt and DFT then relaxed. One cell's values scatter about the glass's. Springs kept the hot anions from pairing. So fast a quench leaves more disorder than a real glass has, and the composition may really crystallise or unmix. VASP then calculated the cells in r²SCAN+rVV10 at one k-point, without spin. A cell counts as relaxed if no force is over 0.15 eV/Å. A learned potential proposes how the ions follow a strain or a field, and directions in which it slides are pinned. That can leave one cell's modulus a fifth too high. The moduli are Voigt's averages, an upper bound. Neighbours are counted within 1.32 times the cation's usual distance to its three nearest anions, and their means are over the cations. The mean bond length averages each kind of bond's median. The formation energy is from the elements' crystals and molecules, whose runs had their own cutoff and k-meshes, with no correction. The electrons' responses are plain r²SCAN's. ε∞ is from our DFT code, by perturbation theory on a 3×3×3 mesh, with the cells as VASP had relaxed them. The ions' part of κ is VASP's, with Born charges from a finite field at one k-point. The spectrum is VASP's, of independent electrons on a 3×3×3 mesh, with the empty bands raised by HSE06's shift. Tauc's line is fitted where α is 30,000 to 200,000 per cm, and no gap is given where it ends well below the cells' lowest transitions. The index is at 633 nm, from our DFT code's ε∞, with that spectrum's dispersion.", "check_against_measurements": {"summary": "Against measurements on dense films and bulk glasses of oxides and oxynitrides, this method's mean error, and its root-mean-square error in a change, were: density 1% low and 5% (45 cases); Young's modulus 18% low and 21% (29 cases); index 1% high and 3% (34 cases); dielectric constant κ 3% low and 37% (76 cases); Tauc gap 13% low and 23% (31 cases, and 1 with no value). Over amorphous materials of all sorts, they were 1% high and 2% for 50 bond lengths, and 1% high and 13% for 53 coordination numbers. No formation energy or thermal conductivity was compared. Those cases had ε∞ from VASP's finite field at one k-point, so the index and κ with our DFT code's ε∞ haven't been compared with measurements.", "properties": {"density": {"bar": "met", "least_change_taken_as_resolved": "12%"}, "Young's modulus": {"bar": "missed, with an error in a change of 21% (23% among films), against a bar of 11% and 64% for predicting no change", "least_change_taken_as_resolved": "26%"}, "refractive index": {"bar": "missed, with an error in a change of 4.1% among films, against a bar of 3.5% and 19% for predicting no change", "least_change_taken_as_resolved": "7%"}, "dielectric constant κ": {"bar": "missed, with an error in a change of 37% (45% among films), against a bar of 15% and 90% for predicting no change", "least_change_taken_as_resolved": "57%"}, "mean bond length": {"bar": "missed, with an error in a change of 2.7% among films, against a bar of 2% and 22% for predicting no change", "least_change_taken_as_resolved": "4%"}, "mean coordination number": {"bar": "missed, with an error in a change of 13% (15% among films), against a bar of 10% and 69% for predicting no change", "least_change_taken_as_resolved": "17%"}}}, "atoms_in_the_cell": {"In": 14, "O": 55, "Si": 6, "Zn": 22}, "density_g_per_cm3": 5.535, "youngs_modulus_gpa": 87.878, "mean_coordination": 4.595, "mean_bond_length_angstrom": 2.006, "formation_energy_ev_per_atom": -1.898, "static_dielectric_constant": 11.471, "refractive_index": 2.009, "bulk_modulus_gpa": 89.097, "shear_modulus_gpa": 32.898, "electronic_dielectric_constant": 3.858, "hse06_gap_between_levels_at_gamma_ev": 2.659, "failures": [], "structure_from_the_learned_potential": {"cubic_cell_side_angstrom": 10.744, "positions_angstrom": {"In": [[7.135, 0.158, 9.668], [0.578, 9.418, 0.918], [4.468, 2.195, 7.63], [6.456, 6.594, 4.583], [0.948, 4.075, 7.448], [8.236, 4.385, 2.013], [4.321, 9.391, 1.854], [6.128, 1.679, 2.407], [5.856, 5.156, 7.798], [2.503, 1.429, 1.409], [3.916, 9.976, 9.345], [0.9, 3.683, 3.126], [2.711, 4.006, 10.206], [2.405, 6.519, 2.3]], "O": [[2.81, 3.34, 6.341], [2.951, 0.786, 8.285], [3.777, 0.078, 0.475], [7.263, 0.617, 1.004], [4.415, 3.904, 8.919], [6.326, 8.545, 2.023], [5.822, 9.421, 8.684], [6.3, 3.172, 6.884], [1.74, 5.576, 8.847], [7.214, 4.455, 9.326], [4.848, 0.2, 3.114], [9.259, 0.477, 5.622], [5.625, 1.472, 9.287], [2.118, 2.008, 3.455], [0.815, 7.103, 1.214], [2.451, 6.532, 6.029], [7.486, 1.697, 4.057], [0.072, 7.478, 6.791], [10.161, 1.898, 3.576], [0.146, 8.483, 9.857], [9.557, 4.017, 8.228], [1.497, 10.168, 5.287], [5.524, 6.119, 2.634], [3.779, 8.261, 0.018], [4.513, 6.625, 8.788], [0.772, 7.273, 4.137], [8.439, 9.315, 7.228], [10.018, 4.956, 3.008], [3.522, 5.735, 0.52], [4.94, 2.98, 3.767], [8.594, 6.909, 4.808], [1.675, 10.223, 2.443], [0.301, 5.094, 5.695], [2.731, 4.837, 3.417], [2.658, 8.887, 7.952], [3.963, 2.943, 0.869], [9.066, 3.065, 5.701], [6.47, 3.51, 1.389], [7.962, 9.045, 10.35], [7.418, 4.669, 3.998], [10.74, 10.653, 7.759], [4.342, 0.746, 5.95], [8.021, 6.501, 1.647], [9.163, 3.689, 0.151], [8.39, 1.022, 8.14], [7.179, 6.908, 7.599], [1.197, 2.878, 9.118], [9.392, 6.116, 9.825], [9.546, 8.784, 1.965], [5.966, 6.751, 0.078], [5.955, 8.573, 5.219], [3.454, 8.053, 3.153], [5.205, 5.491, 5.81], [0.736, 0.732, 0.126], [1.312, 3.372, 1.086]], "Si": [[4.367, 6.813, 10.381], [9.223, 10.726, 7.177], [8.969, 1.793, 4.692], [8.821, 4.617, 9.56], [6.467, 6.977, 1.64], [0.88, 6.646, 5.644]], "Zn": [[1.134, 0.938, 8.941], [7.004, 7.794, 9.292], [8.14, 2.851, 7.457], [9.767, 7.156, 3.115], [9.171, 4.901, 4.897], [3.519, 2.101, 4.757], [4.602, 4.245, 2.296], [10.67, 2.542, 0.013], [5.27, 10.242, 4.8], [2.869, 6.956, 7.845], [3.429, 4.937, 5.296], [8.861, 7.485, 6.647], [5.709, 3.104, 10.345], [9.205, 7.674, 0.227], [0.819, 0.594, 3.954], [6.458, 8.816, 6.983], [6.38, 3.383, 4.98], [0.675, 8.852, 8.05], [0.654, 6.564, 10.072], [2.735, 10.46, 6.639], [7.908, 9.705, 1.604], [2.02, 8.915, 4.026]]}}, "structure_relaxed_by_dft": {"cubic_cell_side_angstrom": 10.709, "positions_angstrom": {"In": [[7.121, 0.139, 9.628], [0.596, 9.398, 0.908], [4.446, 2.18, 7.608], [6.441, 6.577, 4.567], [0.955, 4.051, 7.426], [8.212, 4.386, 2.001], [4.285, 9.365, 1.845], [6.062, 1.705, 2.365], [5.828, 5.132, 7.772], [2.485, 1.418, 1.442], [3.907, 9.933, 9.303], [0.888, 3.675, 3.144], [2.707, 3.97, 10.189], [2.364, 6.506, 2.301]], "O": [[2.81, 3.317, 6.335], [2.937, 0.781, 8.256], [3.704, 0.062, 0.455], [7.224, 0.641, 0.992], [4.401, 3.881, 8.905], [6.296, 8.549, 2.013], [5.807, 9.366, 8.655], [6.267, 3.161, 6.865], [1.749, 5.542, 8.818], [7.188, 4.441, 9.288], [4.767, 0.242, 3.086], [9.211, 0.454, 5.592], [5.614, 1.45, 9.247], [2.07, 1.992, 3.486], [0.783, 7.074, 1.194], [2.463, 6.497, 5.988], [7.398, 1.645, 4.049], [0.084, 7.407, 6.772], [10.077, 1.874, 3.526], [0.172, 8.474, 9.808], [9.533, 4.025, 8.176], [1.44, 10.117, 5.295], [5.503, 6.117, 2.633], [3.756, 8.216, 0.023], [4.509, 6.586, 8.762], [0.777, 7.238, 4.108], [8.421, 9.27, 7.228], [9.986, 4.946, 2.99], [3.523, 5.69, 0.543], [4.907, 2.995, 3.75], [8.572, 6.889, 4.796], [1.684, 10.185, 2.449], [0.324, 5.035, 5.639], [2.724, 4.819, 3.392], [2.668, 8.848, 7.905], [3.966, 2.89, 0.89], [9.017, 3.038, 5.664], [6.446, 3.539, 1.368], [7.943, 9.012, 10.323], [7.39, 4.651, 3.979], [0.007, 10.626, 7.723], [4.354, 0.733, 5.936], [8.008, 6.514, 1.665], [9.134, 3.697, 0.141], [8.373, 1.025, 8.119], [7.158, 6.865, 7.561], [1.185, 2.863, 9.105], [9.352, 6.123, 9.775], [9.536, 8.807, 1.979], [5.957, 6.726, 0.085], [5.964, 8.564, 5.173], [3.448, 8.016, 3.151], [5.19, 5.484, 5.793], [0.702, 0.731, 0.146], [1.316, 3.361, 1.103]], "Si": [[4.356, 6.77, 10.356], [9.197, 10.687, 7.154], [8.896, 1.762, 4.656], [8.795, 4.618, 9.512], [6.449, 6.977, 1.645], [0.891, 6.594, 5.607]], "Zn": [[1.131, 0.922, 8.934], [6.995, 7.743, 9.265], [8.105, 2.842, 7.429], [9.721, 7.162, 3.109], [9.139, 4.883, 4.878], [3.516, 2.062, 4.727], [4.566, 4.265, 2.273], [10.626, 2.542, 0.027], [5.311, 10.245, 4.745], [2.88, 6.921, 7.801], [3.438, 4.897, 5.258], [8.844, 7.44, 6.645], [5.714, 3.087, 10.3], [9.2, 7.662, 0.245], [0.767, 0.571, 3.95], [6.431, 8.779, 6.951], [6.343, 3.38, 4.965], [0.687, 8.82, 7.989], [0.656, 6.552, 10.009], [2.728, 10.434, 6.601], [7.892, 9.703, 1.603], [2.038, 8.892, 4.042]]}}, "run_times": ["r²SCAN response to a field in our DFT code, 4 runs (97 to 100 atoms): 25 to 29 s each on one H100."]}